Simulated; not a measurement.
{"formula": "CaPtGa4", "space_group": "Cmcm", "property": "Bader charges", "method": {"name": "r²SCAN, with Bader's analysis of the density", "program": "our DFT code", "known_error": "In our tests on over 100 crystals, our DFT code's and VASP's mean charges of an element differed by 0.01 e in the median, and by about 0.3 e at most, in perchlorates, where our DFT code's match a calculation with all the electrons."}, "notes": ["Sites are numbered by element in the order of the structure's list, and are given only where an element's atoms differ by 0.05 e or more.", "A Bader charge is not an oxidation state: in a salt it's usually smaller, and in an alloy it also counts how the atoms share the space.", "Our own script averages the atoms' charges, and gives any maximum of the density on a bond between two like atoms of a non-metal or metalloid to those atoms.", "Electrons between the atoms, as in an electride, count as an atom's unless the density has a maximum there.", "The values leave out spin–orbit coupling."], "structure": {"cell": {"a": 4.251, "b": 15.471, "c": 6.734}, "sites": [["Ca", "4c", 0, 0.3728, 0.25], ["Pt", "4c", 0, 0.72, 0.25], ["Ga", "4a", 0, 0, 0], ["Ga", "4c", 0, 0.5601, 0.25], ["Ga", "8f", 0, 0.1785, 0.0492]], "relaxed_in": "r²SCAN", "starting_structure": "a calculated one from the Alexandria database"}, "values": {"mean_charges_e": {"Ca": 1.36, "Pt": -1.53, "Ga": 0.04}, "charges_of_unlike_sites_e": {"Ga1": -0.3, "Ga2": -0.03, "Ga3": 0.25}, "mean_basin_volumes_Å3": {"Ca": 13.4, "Pt": 24.0, "Ga": 18.3}}, "ground_state": {"method": "r²SCAN", "program": "our DFT code", "energy_above_hull_meV_per_atom": 35, "magnetic_order": "none"}, "run_times": {"this_property": ["Our DFT code, r²SCAN single point with Bader charges (12 atoms, 384 k-points): 50 s on 4 vCPUs (AMD EPYC)."]}}